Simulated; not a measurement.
{"step": "CH2CHC(O)CHCCHC* → CHCHC(O)CHCCHC* + H*", "face": "Ni(111)", "about": "Part of a network of reactions for the thermal atomic layer deposition of Ni on itself. The slab was cut from the crystal at rev-vdW-DF2's lattice (a = 3.497 Å), and is 6.1 Å thick, with its lowest 50% of atoms held. It's a magnet in rev-vdW-DF2, with up to 0.7 μB on an atom, and the learned potentials that proposed its structures take no spin. In rev-vdW-DF2's tests of this slab with Cl, CO and an adatom, a finer k-mesh than the energies' moved an energy of adsorption by up to 0.01 eV (0.8%), a wider cell (where the site was the same) by 0.007 eV (0.4%), and more held layers by 0.01 eV (0.6%), where the percentages are of those energies' mean size. r²SCAN+rVV10 makes the clean slab a stronger magnet than rev-vdW-DF2 does (0.81 μB an atom against 0.65), and can stand apart on it: counted from CH₄ and H₂, it puts a C atom 0.48 eV higher, against at most 0.13 on the pure metals without spin.", "method": "Plane-wave PAW DFT in our DFT code. rev-vdW-DF2 made the structures and vibrations, from starts that learned potentials proposed, and r²SCAN+rVV10, optB88-vdW and RPBE are single points on those structures. optB88-vdW is close kin to rev-vdW-DF2, so their agreement shows little, and RPBE has no dispersion, so it binds large fragments too weakly. A star marks what is adsorbed. Each fragment is alone in its cell on a clean face, where a film that grows is crowded and rough. Energies are electronic, with no zero-point energy unless they say so. The slab is Ni64, with its lowest 32 atoms held, in a cell of 0.85 nm² by 22.5 Å, with a dipole correction. Its k-mesh is 2×2 shifted for structures and 3×3 shifted for energies, which are extrapolated from a Gaussian smearing of 0.2 eV. Each energy had a search for lower electronic states. rev-vdW-DF2's also tested for a magnet, and the other methods have spin only where it found one. Wavenumbers are with the slab held still, so by the reduced mass the stretch of a bond to one of its atoms is too low, by up to about half where that atom is much the lighter. Reactants and products are each at their lowest found, and apart, from runs that aren't among those timed here. Atoms count as bonded within 1.22 times the sum of their covalent radii plus 0.1 Å, and hollows of different stacking aren't told apart.", "search": "The learned potential PET-MAD began 18 scans and 40 guesses with the bonds half made, and refined the lowest, which it also tried at 24 other places. Another learned potential climbed from 32 copies of the lowest tops. DFT tried 3 of the lowest paths, and a lower one may exist. Moves between sites and conformers are taken to be faster than the step. One calculator jumped between all these structures, which is the likely cause of any warning on its trajectory's energy.", "known_errors": ["Against 15 barriers of small molecules on Ru, Rh, Ir and NiAl, derived from measurements (three are those of functionals that match molecular beams, one of them RPBE), the mean absolute error was 0.41 eV (46% of the mean size) in rev-vdW-DF2, 0.50 (55%) in r²SCAN+rVV10, 0.35 (39%) in optB88-vdW and 0.16 (18%) in RPBE. On average rev-vdW-DF2 put the 7 from the gas 0.56 eV (77%) too low, the 5 splittings on the surface 0.29 eV (31%) too low and the 3 recombinations 0.28 eV (22%) too high. In rev-vdW-DF2, 29 differences between them of over 0.2 eV (0.87 on average) were 58% off, and 86% had the right sign. So rev-vdW-DF2 missed our pass mark (0.2 eV and 25%, with differences under 50% off and 85% right in sign). RPBE met it. Trends between faces are barely tested. No measured case had a halogen, a precursor or a large ligand, or was on Mo or a silicide.", "A random 162 steps were searched again on PET-MAD alone, about three times as hard and from another seed. In rev-vdW-DF2 its top was over 0.1 eV lower (about 14% of a typical barrier) in 24, and that much higher in 11. Only 10 of the lower ones were converged saddles that lead to the products, and those were at most 0.5 eV lower.", "As a test of the program alone, VASP made r²SCAN+rVV10 single points on the same structures for 1099 steps of smaller fragments without spin. Its barriers differed from our DFT code's by a mean 0.004 eV (0.6% of their mean size), and by at most 0.03."], "outcome": "The top is a saddle that was converged on DFT's forces, with a negative curvature along its mode. DFT relaxations from its two sides gave the structures before and after it. Those could stop at 0.05 eV/Å, so either may be a shelf and no true minimum.", "top_above_the_reactants_eV": {"rev-vdW-DF2": 0.92, "r²SCAN+rVV10": 1.0, "optB88-vdW": 0.98, "RPBE": 1.0, "range": "0.08 eV, 8% of their mean size (0.08 eV without RPBE)"}, "reaction_energy_eV": {"rev-vdW-DF2": 0.08, "r²SCAN+rVV10": 0.09, "optB88-vdW": 0.17, "RPBE": 0.16, "range": "0.09 eV, 72% of their mean size (0.09 eV without RPBE)", "signs": "agree"}, "rates": {"about": "By transition-state theory, at kT/h over the highest in free energy of the top and the two sides, with no tunnelling, diffusion or count of equivalent paths. Where two fragments meet, a constant is per site, and is to be multiplied by both coverages. The adsorbate's atoms vibrate harmonically on a rigid slab, with imaginary modes and those under 50 cm⁻¹ raised to that, which understates the entropy of what is loosely bound.", "°C": [200, 300, 400], "forward": {"rev-vdW-DF2_zero_point_change_to_the_top_eV": -0.16, "rev-vdW-DF2_prefactor_over_the_top_at_300_°C_per_s": "6.7e+12", "log10_rate_constant_per_s": {"rev-vdW-DF2": [4.6, 6.1, 7.2], "r²SCAN+rVV10": [3.8, 5.4, 6.6], "optB88-vdW": [4.0, 5.6, 6.7], "RPBE": [3.8, 5.4, 6.6], "range": [0.8, 0.7, 0.6], "range_without_RPBE": [0.8, 0.7, 0.6]}}, "backward": {"rev-vdW-DF2_zero_point_change_to_the_top_eV": -0.04, "rev-vdW-DF2_prefactor_over_the_top_at_300_°C_per_s": "2.0e+13", "log10_rate_constant_per_s": {"rev-vdW-DF2": [4.7, 6.3, 7.4], "r²SCAN+rVV10": [3.9, 5.6, 6.8], "optB88-vdW": [5.0, 6.5, 7.6], "RPBE": [4.7, 6.2, 7.4], "range": [1.1, 0.9, 0.8], "range_without_RPBE": [1.1, 0.9, 0.8]}}}, "in_rev-vdW-DF2": {"apart": {"CH2CHC(O)CHCCHC*": "C to 3 Ni (×2); C to 1 Ni (×4); O to 1 Ni; C to 2 Ni", "CHCHC(O)CHCCHC*": "C to 3 Ni (×3); C to 1 Ni (×3); O to 1 Ni", "H*": "H to 3 Ni"}, "along_the_path": {"before": {"eV_against_the_top_on_the_structures_mesh": -0.92, "parting_C11–H13_Å": 1.1, "bonded": "C to 3 Ni (×2); C to 1 Ni (×4); O to 1 Ni; C to 2 Ni"}, "top": {"eV_against_the_top_on_the_structures_mesh": 0.0, "parting_C11–H13_Å": 1.76, "bonded": "C to 3 Ni (×2); C to 1 Ni (×4); O to 1 Ni; C to 2 Ni; H to 1 Ni"}, "after": {"eV_against_the_top_on_the_structures_mesh": -0.61, "parting_C11–H13_Å": 2.84, "bonded": "C to 3 Ni (×2); C to 1 Ni (×4); O to 1 Ni; C to 2 Ni; H to 3 Ni"}}, "at_the_top": {"bonds_to_the_slab_Å": {"C1–Ni(s)": [1.83, 1.84, 1.93], "C2–Ni(s)": [2.07], "C4–Ni(s)": [1.91, 2.22, 2.23], "C5–Ni(s)": [2.06], "C7–Ni(s)": [2.26], "O8–Ni(s)": [1.92], "C9–Ni(s)": [1.96], "C11–Ni(s)": [1.91, 1.97], "H13–Ni(s)": [1.5]}, "own_bonds_Å": {"C1–C2": 1.42, "C2–C4": 1.45, "C4–C5": 1.43, "C5–C7": 1.47, "C7–O8": 1.32, "C7–C9": 1.46, "C9–C11": 1.47}, "bader_charge_e": -1.44, "bader_charges_e": {"C1": -0.42, "C2": -0.07, "C4": -0.24, "C5": -0.11, "C7": 0.64, "O8": -1.05, "C9": -0.12, "C11": -0.26}, "work_function_eV": {"clean": 5.33, "with_it": 4.69}, "d_band_centre_of_the_bonded_atoms_when_clean_eV": -1.46, "moment_of_the_cell_μB": {"clean": 41.45, "with_it": 37.66}, "largest_move_of_a_slab_atom_Å": 0.15, "wavenumbers_cm-1": "851i 116 162 197 261 287 293 350 391 408 416 424 442 484 494 520 569 632 645 696 787 789 824 878 1041 1053 1068 1115 1135 1171 1250 1279 1300 1346 1829 2950 2987 2995 3004", "structure_Å": "C1 0.00 0.00 1.20; C2 1.12 0.33 2.01; H3 1.04 1.02 2.86; C4 2.40 -0.20 1.58; C5 3.62 0.36 2.08; H6 3.60 1.24 2.74; C7 4.94 -0.27 1.95; O8 6.00 0.50 2.02; C9 5.10 -1.72 1.89; H10 4.32 -2.34 2.33; C11 6.43 -2.29 1.58; H12 7.21 -2.35 2.35; H13 6.26 -4.04 1.52; Ni(s) -0.08 -1.40 0.03; Ni(s) -1.27 0.78 0.11; Ni(s) 1.23 0.89 0.02; Ni(s) 3.67 0.83 0.07; Ni(s) 2.41 -1.38 0.08; Ni(s) 4.87 -1.36 -0.03; Ni(s) 6.19 0.84 0.13; Ni(s) 6.16 -3.51 0.13; Ni(s) 7.36 -1.40 0.09"}}, "run_times": ["a search for a fragment's poses with the learned potential PET-MAD (77 atoms): 708 s on 16 vCPUs (AMD EPYC).", "a search for a step's saddles with the learned potential PET-MAD (77 atoms): 473 s on 16 vCPUs (AMD EPYC).", "rev-vdW-DF2 search for a saddle and its ends in our DFT code, with the learned potential PET-MAD choosing the steps, 2 runs (77 atoms): 1,192 to 1,498 s each on 16 vCPUs (AMD EPYC, Intel Xeon).", "rev-vdW-DF2 relaxation of a slab in our DFT code (64 atoms): 78 s on 16 vCPUs (AMD EPYC).", "rev-vdW-DF2 single point on a slab in our DFT code, with a search for lower electronic states, 3 runs (64 to 77 atoms): 145 to 168 s each on 16 vCPUs (AMD EPYC, Intel Xeon).", "r²SCAN+rVV10 single point on a slab in our DFT code, with a search for lower electronic states, 2 runs (64 to 77 atoms): 550 to 936 s each on 16 vCPUs (Intel Xeon).", "optB88-vdW single point on a slab in our DFT code, with a search for lower electronic states, 2 runs (64 to 77 atoms): 158 to 238 s each on 16 vCPUs (AMD EPYC).", "RPBE single point on a slab in our DFT code, with a search for lower electronic states, 2 runs (64 to 77 atoms): 316 to 335 s each on 16 vCPUs (Intel Xeon).", "searches for saddles and their ends with a learned potential, and not DFT (77 atoms): 15 s on one shared H100.", "rev-vdW-DF2 force constants of an adsorbate by finite differences in our DFT code, 3 runs (77 atoms): 569 to 1,003 s each on 16 vCPUs (AMD EPYC, Intel Xeon)."]}